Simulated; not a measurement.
{"material": "amorphous Ta₃₃Nb₃₀Ti₂₅Ga₁₂ oxide", "nominal_atomic_percent": {"Ga": 3.69, "Nb": 9.22, "O": 69.28, "Ta": 10.14, "Ti": 7.68}, "how_its_cells_were_made": "The learned potential PET-MAD-S 1.6 cooled 6 melts of about 100 atoms (starting temperature 4000 to 4400 K) at 88 to 96 K/ps, with its pressure corrected to DFT's, to 45% of their starting temperature, and then to 300 K in a few ps. VASP, in r²SCAN+rVV10 without spin, then relaxed each glass's atoms and volume at 0 K. Springs kept the hot anions from pairing. So fast a quench leaves more disorder than a real glass has, and the composition may really crystallise or unmix.", "cell": "Number 5 of 6. One cell's values scatter about the glass's.", "atoms_in_the_cell": {"Ga": 5, "Nb": 9, "O": 69, "Ta": 10, "Ti": 7}, "structure": {"method": "A learned potential's quench, last relaxed in r²SCAN+rVV10 by our DFT code.", "cubic_cell_side_angstrom": 10.884, "positions_angstrom": {"Ga": [[10.72, 4.84, 6.27], [1.56, 0.44, 5.33], [9.93, 9.18, 6.29], [4.63, 0.51, 0.43], [7.15, 2.14, 0.92]], "Nb": [[1.88, 4.59, 1.34], [10.42, 0.34, 2.31], [9.51, 8.46, 2.95], [4.92, 2.79, 9.11], [9.97, 3.32, 3.32], [10.22, 2.5, 0.0], [1.45, 6.85, 4.33], [6.68, 6.16, 9.86], [8.62, 8.64, 9.39]], "O": [[8.9, 7.47, 6.05], [3.15, 3.79, 8.65], [4.15, 9.45, 3.82], [10.57, 7.08, 3.72], [8.96, 9.54, 7.84], [7.27, 5.69, 3.44], [7.12, 7.94, 0.13], [6.5, 5.14, 5.85], [2.85, 7.72, 9.94], [2.03, 5.69, 2.93], [7.23, 5.13, 8.35], [3.16, 10.62, 5.96], [4.81, 4.76, 4.03], [1.68, 8.73, 4.27], [8.02, 10.15, 10.33], [9.08, 5.01, 7.03], [4.53, 1.5, 3.55], [0.16, 9.34, 2.22], [5.05, 9.54, 0.45], [10.52, 8.47, 9.84], [10.2, 1.48, 3.84], [4.22, 9.2, 7.55], [3.17, 0.48, 1.62], [6.41, 0.47, 1.36], [1.68, 6.23, 8.51], [1.97, 9.88, 8.95], [5.73, 10.58, 5.63], [0.43, 0.97, 0.86], [6.6, 3.17, 2.32], [6.11, 2.53, 5.32], [3.51, 7.25, 5.18], [8.18, 2.55, 10.27], [4.25, 1.98, 7.21], [7.25, 5.34, 0.56], [0.56, 6.0, 0.55], [1.01, 6.2, 5.97], [9.14, 2.35, 7.27], [9.05, 6.94, 1.64], [3.12, 5.36, 0.19], [0.67, 3.34, 7.01], [3.39, 3.31, 1.73], [9.78, 4.16, 1.54], [1.13, 3.04, 2.68], [2.63, 2.05, 5.05], [0.54, 8.46, 7.15], [5.41, 2.24, 10.86], [5.0, 7.02, 9.93], [5.24, 4.6, 9.69], [10.88, 0.16, 6.29], [4.09, 0.79, 9.46], [3.2, 4.47, 6.02], [1.51, 0.33, 3.44], [5.96, 7.58, 5.85], [10.81, 4.43, 4.48], [2.7, 8.38, 1.62], [7.36, 8.5, 2.7], [8.42, 3.47, 4.31], [1.87, 1.31, 7.61], [10.5, 1.44, 9.33], [8.82, 6.63, 9.81], [5.14, 6.97, 1.74], [0.99, 3.42, 0.08], [6.56, 2.69, 8.29], [9.1, 1.81, 1.56], [9.77, 4.19, 9.68], [8.83, 10.17, 1.88], [4.47, 6.03, 7.6], [9.49, 9.46, 4.52], [7.17, 7.61, 8.32]], "Ta": [[4.58, 5.74, 5.68], [4.75, 1.29, 5.4], [4.63, 8.97, 5.71], [6.56, 3.91, 3.98], [6.99, 6.74, 1.97], [2.79, 1.96, 2.84], [1.18, 8.11, 8.85], [7.59, 6.48, 6.78], [8.37, 3.51, 8.48], [3.45, 5.87, 9.22]], "Ti": [[2.57, 3.08, 6.99], [2.62, 9.61, 2.9], [7.15, 9.71, 1.04], [9.75, 5.71, 0.34], [3.2, 10.77, 8.07], [10.85, 1.58, 7.55], [4.11, 7.99, 0.54]]}}, "density": {"method": "The volume that VASP's r²SCAN+rVV10 gave after the learned potential's quench.", "known_error": "It was 4% from the measured density (root mean square) in 45 oxide glasses and dense films.", "g_per_cm3": 5.71}, "thermal_conductivity": {"method": "Calculated by the harmonic theory of Allen and Feldman, in r²SCAN+rVV10 without spin, by our plane-wave PAW DFT code. That relaxed the cell's atoms again at its volume, to 0.003 eV/Å, and found its force constants by perturbation theory, at 500 eV and Γ. They were interpolated to 4×4×4 wavevectors, with the long-ranged forces of the Born charges. A mode's diffusivity sums its couplings to the others by the heat flux, and we gave that sum's delta function a Gaussian's standard deviation of 1.2 meV, which is four spacings of the lower half of the modes. The modes have Bose–Einstein statistics, and the structure is frozen at every temperature. Anharmonicity, the long free paths of sound waves, any electrons' heat and a film's interfaces are left out.", "known_error": "It usually reads low, and it failed its check on films. For about 55 bulk oxide glasses at room temperature, it gave a median 0.8 of the measured value, and 0.65 to 1.1 for eight in ten. About a quarter of those were measured as diffusivities, which we multiplied by our own heat capacities. For 19 oxide and nitride films the median was 0.8 too, but that range was 0.5 to 1.6, and it predicted the changes between one laboratory's films no better than assuming none. In–Zn and In–Ga–Zn oxides read 0.45 to 0.75, and no oxide of Hf or Zr could be checked. Other temperatures are nearly unchecked, and the cold values can be much lower still, as Si₃N₄'s was at 100 K.", "at_300_k_w_per_m_k": 0.749, "along_x_y_and_z_at_300_k_w_per_m_k": [0.737, 0.799, 0.711], "by_temperature_w_per_m_k": {"100 K": 0.361, "150 K": 0.503, "200 K": 0.61, "250 K": 0.69, "300 K": 0.749, "400 K": 0.827, "500 K": 0.873, "600 K": 0.901}}, "dielectric_response": {"method": "Perturbation theory in r²SCAN+rVV10 by our DFT code, on a shifted 2×2×2 mesh, with the ions' part from the harmonic modes at Γ. One soft mode can dominate that part in a cell.", "known_error": "These weren't themselves checked against measurements. In 356 oxide cells both constants were a median 2% above those of a method in VASP, whose static constant erred by about 25% against measured oxides. That one was 1.6 to 1.8 times too high for five of nine films with much La or Zr, and only 0.4 to 0.6 of the four highest measured constants, those of Nb₂O₅, SrTa₂O₆, LaLuO₃ and a bismuth borate.", "electronic_dielectric_constant": 4.57, "static_dielectric_constant": 19.1, "mean_born_charges_e": {"Ga": 3.59, "Nb": 5.91, "O": -2.41, "Ta": 6.03, "Ti": 4.94}}, "run_times": ["r²SCAN+rVV10 relaxation, perturbation theory with a field and Allen–Feldman sums in our DFT code (100 atoms): 876 s on 16 vCPUs (AMD EPYC)."]}